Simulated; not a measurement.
{"material": "amorphous Si₀.₉Y₀.₁O₁.₆₇N₀.₁₉ on GaN", "family": "amorphous insulators on GaN and silicon carbide", "design": {"channel": "GaN", "host": "Si", "guest": "Y", "share": 0.1, "nitrogen": 0.1}, "what": "band alignment of amorphous Si₀.₉Y₀.₁O₁.₆₇N₀.₁₉ on GaN(0001)", "method": "The line-up is the mean of 10 stacks in r²SCAN, and the insulator's edges are the median of 6 vibrating cells in dielectric-dependent PBE0. All were quenched with the learned potential PET-MAD. The channel's edges are HSE06's, with spin–orbit coupling. The code is our DFT code, but for the channel's lattice and spin–orbit shift and the permittivity, which are VASP's. The interfaces are abrupt, with no interlayer. A stack has a gap if r²SCAN gives it over 0.3 eV at its one k-point. The others are averaged in, and the barriers are unsound if they are the majority. The optical permittivity is from r²SCAN in VASP.", "check_against_measurements": {"summary": "Barriers for holes were compared with 18 photoemission values from three groups, mostly of simple oxides on GaN. A change of insulator within one group's values was 0.63 eV off, against 1.03 eV for predicting no change, but among the metal oxides alone it was hardly better than predicting no change. Barriers for electrons failed the same check (1.6 eV off, no better than no change), and oxynitrides, the interface's own dipole and the other properties are unchecked.", "properties": {"barrier for holes": {"bar": "missed, with an error in a change of 0.63 eV, where 0.5 was allowed and predicting no change gives 1.03", "least_change_taken_as_resolved": "0.65 eV"}}, "failed": {"barrier for electrons": "an error in a change of 1.63 eV, against a bar of 0.50 and 1.60 for predicting no change"}}, "known_limit": "Against 12 measured cases on GaN and SiC, ten of this method's conduction edges were within about 0.8 eV, as often high as low. MgO's was about 3 eV too low, and that of an oxide of Al and Ti 1.5 eV too high. So a change in the barrier for electrons between insulators was no better than predicting none.", "caveats": ["By our own rule, a cell is partly crystallised if its cations' strongest Bragg peak is over half a perfect crystal's. Glassy ones have 0.15 to 0.4 of it, and some lie between.", "The hybrid's gaps of these glasses can miss those of real films by about 2 eV either way. Silica's is 9.9 eV against a measured 8.9 (Afanas'ev and Stesmans, 2000), and MgO's barriers on GaN are 2.3 eV for holes and 0.1 for electrons, against a measured 1.2 and 2.8 (Supardan and colleagues, 2019)."], "against_photoemission": "This very pair wasn't compared. In the check's SiO₂ on GaN, the barrier for holes is within 0.1 eV of the median of 2 series of measurements (whose values span 1.2 eV). Nitrogen moves the valence edge, and this design may miss by another amount.", "percent_of_stacks_with_a_gap": 60.0, "channel_gap_ev": 3.154, "values": {"electron_barrier_ev": 3.599, "hole_barrier_ev": 1.128, "insulator_gap_ev": 7.881, "density_g_cm3": 2.515, "optical_permittivity": 2.402}, "standard_errors_of_sampling": {"electron_barrier_ev": 0.225, "hole_barrier_ev": 0.238, "insulator_gap_ev": 0.141, "density_g_cm3": 0.038, "optical_permittivity": 0.024}, "partly_crystallised_but_counted_with_the_rest": {"stacks": "0 of 10", "cells_of_the_glass": "0 of 6"}, "definitions": "The barrier for holes is the channel's valence edge less the insulator's, and that for electrons is the insulator's conduction edge less the channel's. By our own rule, the glass's valence edge passes over one filled level for every 20 anions, which in oxides usually puts it 0.2 to 0.7 eV under the highest, and with nitrogen can put it further. Its conduction edge passes over up to as many empty levels that are spread over fewer than ten atoms.", "run_times": ["r²SCAN and HSE06 on the channel's crystal in our DFT code (4 atoms): 11 s on 16 vCPUs (Intel Xeon).", "melt, quench and vibrations of the glass with PET-MAD, 6 runs (114 atoms): 2,465 to 4,131 s each on 4 vCPUs (AMD EPYC).", "r²SCAN relaxation of the glass in our DFT code, 6 runs (114 atoms): 252 to 622 s each on 16 vCPUs (Intel Xeon).", "levels of the glass in our DFT code, once with HSE06 and twice with dielectric-dependent PBE0, 6 runs (114 atoms): 255 to 846 s each on 16 vCPUs (Intel Xeon).", "melt and quench of the insulator on the channel with PET-MAD, 10 runs (297 atoms): 1,230 to 1,761 s each on 16 vCPUs (AMD EPYC).", "r²SCAN relaxation of the stack in our DFT code, 10 runs (387 atoms): 544 to 1,233 s each on 16 vCPUs (Intel Xeon)."]}